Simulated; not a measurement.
{"formula": "AcAlIO6", "space_group": "P312", "property": "relaxed structure and formation energy", "method": {"name": "r²SCAN", "program": "our DFT code", "known_error": "On oxides and halides in our tests, it missed measured formation enthalpies by 0.07 eV per atom and volumes by 1% on average."}, "notes": ["A learned potential took the relaxation's first steps, and DFT finished it. No distortion of lower symmetry was looked for, except any that an order of spins or orbitals brings, so the crystal may be unstable against one.", "The values with spin–orbit coupling rest on a further run, with no atom moved and the spins started along c. All the others leave it out. In our tests on six compounds, our DFT code and VASP differed by 0.01 eV per atom on average in the coupling's effect on the formation energy.", "The hull is built from a list of measured and predicted phases of these elements, in the same method. Most of those were relaxed by a learned potential and then loosely by DFT, which in a few left the potential's cell as it was.", "The states at the Fermi level are averaged over about 0.1 eV.", "The formation energy is relative to fcc Al, fcc Ac, solid I₂ and O₂ molecules.", "Our list of phases has no other structure of this formula, so none was compared.", "Actinium has no stable isotope, so this crystal is radioactive.", "Without a U, r²SCAN can turn an insulating oxide or halide with moments into a metal.", "r²SCAN can give a metal moments that are too large, or that the real one lacks, and can choose the wrong order."], "caution": "Some of these results are doubtful; see the notes after them.", "structure": {"cell": {"a": 5.182, "c": 5.42}, "sites": [["Al", "1a", 0, 0, 0], ["Ac", "1d", "1/3", "2/3", 0.5], ["I", "1e", "2/3", "1/3", 0], ["O", "6l", 0.3218, 0.0414, 0.7969]], "relaxed_in": "r²SCAN", "before_relaxation": {"source": "a calculated one from the Alexandria database", "space_group": "P312", "cell": {"a": 5.229, "c": 5.431}, "sites": [["Al", "1a", 0, 0, 0], ["Ac", "1d", "1/3", "2/3", 0.5], ["I", "1e", "2/3", "1/3", 0], ["O", "6l", 0.3216, 0.0414, 0.7949]]}}, "values": {"formation_energy_eV_per_atom": -2.091, "energy_above_hull_meV_per_atom": 76, "cohesive_energy_eV_per_atom": 4.92, "band_gap_eV": 0.0, "states_at_fermi_level_per_eV_per_atom": 0.09, "unenhanced_sommerfeld_coefficient_mJ_per_K2_per_mol_of_atoms": 0.2, "density_g_per_cm3": 6.28, "volume_Å3_per_atom": 14.01, "magnetic_order": "ferromagnetic", "kind_of_order_is_decided_in_this_method": false, "net_moment_μB_per_formula_unit": 0.96, "formation_energy_with_spin_orbit_eV_per_atom": -2.079, "band_gap_with_spin_orbit_eV": 0.0, "states_at_fermi_level_with_spin_orbit_per_eV_per_atom": 0.08, "dimensions_of_bonding": 3, "is_polar": false, "nearest_neighbours_Å": {"Al–O": 1.92, "I–O": 2.0, "Ac–O": 2.55}, "neighbours": {"Al": "6 O at 1.92 Å [AlO₆ octahedron, angles 82 to 98°]", "Ac": "6 O at 2.55 Å [AcO₆ octahedron, angles 84 to 97°]", "I": "6 O at 2.00 Å [IO₆ octahedron, angles 78 to 98°]", "O": "1 Al at 1.92 Å, 1 I at 2.00 Å (Al–O–I 100°) and 1 Ac at 2.55 Å"}, "lowest_mixture_of_other_formulas": [{"formula": "Ac3I2O10", "space_group": "I4/mmm", "share_of_atoms": 0.476, "formation_energy_eV_per_atom": -2.149, "structure_is_by_analogy": true}, {"formula": "Al2O3", "space_group": "R-3c", "share_of_atoms": 0.278, "formation_energy_eV_per_atom": -3.308, "structure_is_from": "the Materials Project"}, {"formula": "Ac(IO3)3", "space_group": "P2_1/c", "share_of_atoms": 0.206, "formation_energy_eV_per_atom": -1.081, "structure_is_by_analogy": true}, {"formula": "O2", "space_group": "C2/m", "share_of_atoms": 0.04, "formation_energy_eV_per_atom": -0.028, "structure_is_from": "the Materials Project"}], "energy_above_that_mixture_meV_per_atom": 76}, "notes_on_the_results": {"notes": ["Through its 6 O, Al shares edges with 3 I, and corners with 6 Ac. Through its 6 O, Ac shares corners with 6 Al and 6 I. Through its 6 O, I shares edges with 3 Al, and corners with 6 Ac.", "The magnetic order is undecided, since a rougher run with opposed spins, which are slight within the atomic spheres, ended near or below parallel spins and wasn't followed up.", "It has no gap, as the valence and conduction bands overlap, by at least 0.25 eV.", "With spin–orbit coupling it has no gap, as the valence and conduction bands, of both spins together, overlap by at least 0.27 eV. Without it there is none, as they overlap by at least 0.25 eV. The two overlaps come from different k-points, so a change in them needn't all be the coupling's."]}, "run_times": {"relaxation_and_ground_state": ["The learned potential PET-MAD, first guess at the structure, which DFT may not use (9 atoms): 7 s on 4 vCPUs (AMD EPYC).", "Our DFT code, r²SCAN single point, 10 runs: from 13 s (9 atoms, 150 k-points, light settings) to 65 s (9 atoms, 150 k-points, spin-polarised, light settings) on 4 vCPUs (Intel Xeon), summing to 6.6 min.", "Our DFT code, r²SCAN single point (9 atoms, 900 k-points, spin-polarised): 44 s on 16 vCPUs (Intel Xeon).", "Our DFT code, r²SCAN relaxation, 2 runs (9 atoms, 7×7×7 k-mesh, 6 steps): 26 s and 96 s (spin-polarised) on 16 vCPUs (Intel Xeon).", "Our DFT code, r²SCAN single point with band energies, 5 runs (9 atoms, 900 k-points, spin-polarised): from 42 s (bands at 42 k-points) to 1.9 min (bands at 749 k-points) on 16 vCPUs (Intel Xeon), summing to 5.7 min.", "Our DFT code, r²SCAN single point with density of states (9 atoms, 6×6×6 k-mesh, 12×12×12 k-mesh for the density of states, spin-polarised): 41 s on 16 vCPUs (Intel Xeon).", "Our DFT code, r²SCAN+SOC single point with density of states (9 atoms, 6×6×6 k-mesh, 12×12×12 k-mesh for the density of states): 4.1 min on 16 vCPUs (Intel Xeon).", "Our DFT code, r²SCAN+SOC single point with band energies (9 atoms, 6×6×6 k-mesh, bands at 18 k-points): 74 s on 16 vCPUs (Intel Xeon).", "Together these used 4.3 vCPU-hours."]}}